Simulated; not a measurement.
{"formula": "BaAlNbO5", "space_group": "C2/c", "property": "point defect", "of": {"defect": "Nb vacancy"}, "method": {"name": "r²SCAN supercell at one k-point, searched from several starting structures in PBEsol, relaxed in VASP, given its energies by single points in our DFT code, corrected for its size, and set against HSE06's band edges", "program": "VASP 6.6.1 for the supercells' structures, with our DFT code for their energies, our DFT code for the band edges and the permittivity, and pydefect 0.10.1 for the correction", "known_error": "This sort of defect wasn't checked systematically, but donors' levels deeper than 0.1 eV were 0.4 eV from measured ones on average, and anion vacancies' 0.6 eV; formation energies were 0.5 eV off for Schottky and Frenkel pairs, nearly all in halides, and a like calculation of neutral oxygen vacancies was 0.8 eV off. All those tests but the oxygen vacancies' had VASP's energies for the supercells, and not our DFT code's. The cells weren't relaxed again in our DFT code, which would usually change the energies only slightly."}, "notes": ["Charges from +3 to −5 were calculated, in a supercell of 80 atoms whose images lie 10.6 Å apart. There, at one mean-value k-point, away from Γ, VASP relaxed 78 defect structures with PBEsol, and then, with r²SCAN, the best at each charge that the defect held. A relaxation stops, often at its first step in the second functional, once it is predicted to gain under 4 meV more in the first or 8 meV in the second, and that gain is counted. One that runs out of steps may have up to 50 meV left. The size correction (after Kumagai and Oba) uses a static permittivity of 13 to 146 by axis.", "The remaining notes are on the crystal's structure and ground state.", "In a wide-gap oxide of Ti, V, Nb, Ta, Mo or W, the gap in r²SCAN is typically 0 to 15% below the measured edge of absorption, by our tests."], "caution": "Some of these results are doubtful; see the notes after them.", "values": {"host_band_gap_eV": 4.48, "stable_charges": null, "transition_levels": [{"charges": "+3/-1", "above_valence_band_eV": null, "below_conduction_band_eV": null}, {"charges": "-1/-2", "above_valence_band_eV": null, "below_conduction_band_eV": null}, {"charges": "-2/-3", "above_valence_band_eV": null, "below_conduction_band_eV": null}, {"charges": "-3/-5", "above_valence_band_eV": null, "below_conduction_band_eV": null}], "formation_energy_with_fermi_level_at_valence_band_top_eV": {"+3": 1.8, "+2": null, "+1": null, "0": null, "-1": null, "-2": null, "-3": null, "-5": null}, "formation_energy_with_fermi_level_in_mid_gap_eV": null, "growth_for_these_energies": {"favours_the_defect": "most", "chemical_potentials_from_elements_at_0_K_eV": {"Nb": -7.82}, "in_equilibrium_with": ["the phases into which the crystal would decompose, in its place", "O₂ gas at 1000 K and 1 bar", "solid BaNb₂O₆ from the Materials Project", "solid Ba₅Nb₄O₁₅ from the Materials Project"]}, "opposite_growth": {"chemical_potentials_from_elements_at_0_K_eV": {"Nb": -1.07}, "in_equilibrium_with": ["the phases into which the crystal would decompose, in its place", "solid BaNb₂O₆ from the Materials Project", "solid Ba₅Nb₄O₁₅ from the Materials Project", "solid Ba₉Nb₁₀O₃₀ from the Materials Project"], "adds_to_formation_energy_eV": 6.75}, "unpaired_electrons": {"+3": 0, "-1": null, "-2": null, "-3": null, "-5": null}}, "structure": {"cell": {"a": 7.042, "b": 9.358, "c": 7.524, "beta": 114.39}, "sites": [["Ba", "4e", 0, 0.3321, 0.25], ["Al", "4e", 0, 0.6898, 0.25], ["Nb", "4a", 0, 0, 0], ["O", "4e", 0, 0.0556, 0.25], ["O", "8f", 0.0856, 0.1989, 0.605], ["O", "8f", 0.204, 0.4281, 0.8987]], "relaxed_in": "r²SCAN", "starting_structure": "a guess, made by putting other elements into a known structure and scaling its cell"}, "ground_state": {"method": "r²SCAN", "program": "our DFT code", "energy_above_hull_meV_per_atom": 56, "magnetic_order": "none"}, "notes_on_the_results": {"notes": ["Aligned by the mean electrostatic potential, HSE06's valence-band top lies 0.74 eV below r²SCAN's, and its conduction-band bottom 0.32 eV above r²SCAN's, whose gap is 3.41 eV with the supercell's settings. Unless it is said below, a deep level stays put while those edges move, so its depth changes by that edge's shift.", "The formation energies and levels are from single points in our DFT code with r²SCAN, at the same k-point, on the structures that VASP relaxed: the perfect cell's and the defect's at charges of +3, +2, +1, 0, −1, −2, −3, −4 and −5, and also as the trapped hole distorts it. The elements' energies are our DFT code's too, as the chemical potentials are. The structures, the spins, the orbitals that decide which states count and the relaxation that follows a capture are VASP's. So are r²SCAN's own gap and band edges above.", "At a charge of −5, its 6 nearest O (at first 1.95 to 2.02 Å away) move by up to 0.7 Å outwards. At a charge of −3, one O atom nearby moves 2.6 Å, into the empty site, and then has 1 O at 1.48 Å, while one other O atom moves 2.3 Å towards the site. At a charge of −2, with one unpaired electron and 78% of the atoms' spin on two O, one O atom nearby moves 2.5 Å, into the empty site, and then has 1 O at 1.36 Å, while one other O atom moves 2.3 Å towards the site. At a charge of −1, one O atom nearby moves 2.8 Å, into the empty site, and then has 1 O at 1.41 Å, while 2 other O atoms move 1.6 to 2.4 Å towards the site, and 3 atoms have between them formed 2 O–O bonds of 1.41 to 1.52 Å. At a charge of +3, one O atom nearby moves 3.2 Å, into the empty site, and then has 2 O at 1.40 to 1.45 Å, while one other O atom moves 1.8 Å, and 6 atoms have between them formed 4 O–O bonds of 1.40 to 1.50 Å.", "At a charge of +1 it or the atoms near it can rearrange, but the best such structure that was found misses being stable by 0.29 eV where it comes nearest: one O atom nearby moves 2.1 Å, into the empty site, and then has 2 O at 1.44 to 1.50 Å, and 5 atoms have between them formed 3 O–O bonds of 1.44 to 1.50 Å.", "These energies put the crystal 56 meV per atom above its competing phases of other formulas, so it is taken as level with them, which narrows the chemical potentials' range or fixes them.", "At a charge of +1 and −1 at least one starting structure didn't settle, or rearranged the whole cell, and is left out. At a charge of −3 or above, the vacancy's holes can bond the anions around it in many ways. So further starting structures brought those anions together, or moved one towards the empty site. The most promising new structures, if any, were also relaxed in r²SCAN, and count where it finds them clearly lower. A still lower one isn't ruled out. At a charge of −5 the correction for the cell's size is 2.6 eV. It takes the charge as a point, and hasn't been tested here at so high a charge, so what rests on that state is less sure than usual.", "With the Fermi level at the conduction-band bottom, Al on Nb's site and a distant vacancy of Al together cost 3.5 eV less by VASP, so there this vacancy may turn into such a pair.", "O₂ is taken as no richer than at 1000 K and 1 bar, and all else is at 0 K. With the Fermi level near enough to the conduction-band bottom its energy is below zero, so it would form until it had pushed the Fermi level back. No growth is in equilibrium with so unstable a crystal. Its own atoms' chemical potentials are on average 0.06 eV higher than those that are used, and one element's may be many times that, which would shift the formation energies, but not the levels.", "The size correction reaches 2.6 eV, so the energy at a charge of −5 is less sure. The charge −2 is stable by only 0.05 eV, which is within this method's error, so it may not be stable at all. Only the nearest neighbours are listed, so longer bonds may be left out. In such a compound of Nb, HSE06's gap may be too wide as well as too narrow, and the levels' depths err with it. The edges' error also passes into the formation energies of charged states, and of those with a shallow or localised carrier.", "Separate calculations, on this crystal or similar ones, suggest that, at a charge of +2, +1, 0, −1, −2, −3, −4 or −5, the vacancy may have a lower structure than this search found. So the values that this is estimated to change most aren't given, and others may be off by some tenths of an eV. The other values and notes are for the structures that were found, which may persist behind a barrier that wasn't calculated."]}, "run_times": {"this_property": ["Our DFT code, r²SCAN single point (16 atoms, 45 k-points): 12 s on 4 vCPUs (Intel Xeon).", "Our DFT code, HSE06 single point with band energies (16 atoms, 24 k-points, bands at 5 k-points): 64 s on 16 vCPUs (Intel Xeon).", "Our DFT code, r²SCAN single point with band energies (16 atoms, 84 k-points, bands at 4 k-points): 24 s on 4 vCPUs (Intel Xeon).", "Our DFT code, r²SCAN DFPT Γ-point phonons, permittivity and Born charges with their ground state (16 atoms, 45 k-points, further k-points of its own for the field's response): 67 s on 16 vCPUs (Intel Xeon).", "Our DFT code, r²SCAN DFPT Γ-point phonons with their ground state (16 atoms, 160 k-points): 63 s on 16 vCPUs (Intel Xeon).", "pydefect, finite-size charge corrections, 104 runs: 2 to 9 s each on 4 vCPUs, summing to 5.0 min.", "Our DFT code, r²SCAN single point, 11 runs (1 k-point): from 40 s (80 atoms) to 5.2 min (79 atoms, spin-polarised, charged cell) on 4 vCPUs (Intel Xeon), summing to 26 min.", "Our DFT code, r²SCAN single point with band energies (16 atoms, 84 k-points, bands at 15 k-points): 12 s on 4 vCPUs (Intel Xeon).", "Its runs, timed or not, include those on the perfect crystal, and any on an element, but not those behind its hull of competing phases."]}}